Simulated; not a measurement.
{"formula": "Cu2InBSe4", "space_group": "I-4", "property": "lattice thermal conductivity", "of": {"temperature_K": 600}, "method": {"name": "the phonons' Boltzmann equation with three-phonon, four-phonon and isotope scattering, and wave-like tunnelling between branches, on forces from r²SCAN", "program": "The DFT code, phono3py 4.13 and FourPhonon 1.3, with our own scripts for the force constants", "known_error": "In our test of r²SCAN near 300 K on 7 crystals with such strongly damped phonons, it was typically a factor of 1.4 from the measured value, and mostly too low."}, "notes": ["The crystal is taken as perfectly ordered, and any mixing of its elements on one kind of site, as in a solid solution, would usually lower the conductivity, and greatly if their masses differ widely.", "The conductivity is a mean over directions, for the perfect lattice as it is at 0 K, whether or not that survives to this temperature.", "The force constants were fitted to the forces in 178 randomly displaced supercells, with Born charges found by perturbation theory with r²SCAN.", "The strongest bonds set the cubic forces' share, which says little of a loosely held atom.", "The carriers' medians are weighted by the heat that each mode carries, and that of the free path needn't be the product of the other two. These medians follow whichever modes still carry the heat, so more scattering can raise them.", "Branches are counted from the lowest at each wavevector.", "The phonons' mesh has 1,210 wavevectors, and a listed mode's share of the heat is that of all its equivalent wavevectors together. The modes nearest Γ also stand for the longer waves that the mesh misses, so their shares, and those of the lowest frequencies, depend on the mesh. The four-phonon rates are sampled at random, so the lifetime and share of a mode that is scattered mostly that way can be far off.", "Tunnelling between branches is in the conductivity, and is left out of the shares of the heat and of the medians.", "The grains' walls are taken to scatter every phonon. The values by axis within one grain have the bulk crystal's tunnelling.", "An element's sites are numbered in the order in which the structure lists them.", "Wavevectors q are in the reciprocal axes of the conventional cell.", "The remaining notes are on the crystal's structure and ground state.", "r²SCAN puts Cu's and Ag's filled d levels too high, so such a compound's gap is typically 0.6 to 1.1 eV too narrow, and can close."], "caution": "Some of these results are doubtful; see the notes after them.", "values": {"conductivity_W_per_m_K": 1.6, "conductivity_by_axis_W_per_m_K": {"a": 1.6, "b": 1.6, "c": 1.6}, "isotopically_pure_conductivity_W_per_m_K": 1.6, "conductivity_in_100_nm_grains_W_per_m_K": 1.1, "conductivity_by_axis_within_one_100_nm_grain_W_per_m_K": {"a": 1.1, "b": 1.1, "c": 1.1}, "frequency_below_which_heat_is_carried_in_100_nm_grains_cm-1": {"50%": 39, "90%": 83}, "percent_of_heat_by_the_lowest_three_branches_in_100_nm_grains": 83, "lattice_thermal_diffusivity_mm2_per_s": 0.81, "isochoric_heat_capacity_MJ_per_m3_K": 1.96, "heat_carriers": {"median_free_path_nm": 33, "median_speed_km_per_s": 2.2, "median_lifetime_ps": 14, "percent_of_heat_capacity_that_carries_half_the_heat": 0.39}, "frequency_below_which_heat_is_carried_cm-1": {"50%": 33, "90%": 69}, "percent_of_heat_by_frequency_cm-1": {"0 to 20": 18, "20 to 30": 27, "30 to 40": 20, "40 to 50": 14, "50 to 60": 9, "60 to 70": 3, "70 to 80": 3, "80 to 90": 2, "90 to 100": 1, "over 100": 4}, "percent_of_heat_by_branch": {"1": 32, "2": 32, "3": 24, "4": 1, "5": 3, "6": 2, "7 to 24": 5}, "modes_that_carry_the_most_heat": [{"branch": 3, "at": "q = (1/11, 0, 0)", "equivalent_wavevectors": 4, "frequency_cm-1": 23, "speed_km_per_s": 4.2, "lifetime_ps": 40, "percent_of_heat": 7.3}, {"branch": 3, "at": "q = (1/11, 0, 1/5)", "equivalent_wavevectors": 8, "frequency_cm-1": 37, "speed_km_per_s": 4.3, "lifetime_ps": 15, "percent_of_heat": 5.4}, {"branch": 2, "at": "q = (1/11, 0, 0)", "equivalent_wavevectors": 4, "frequency_cm-1": 15, "speed_km_per_s": 2.6, "lifetime_ps": 67, "percent_of_heat": 4.9}, {"branch": 3, "at": "q = (0, 0, 1/5)", "equivalent_wavevectors": 2, "frequency_cm-1": 26, "speed_km_per_s": 4.2, "lifetime_ps": 36, "percent_of_heat": 3.9}, {"branch": 1, "at": "q = (1/11, 0, 1/5)", "equivalent_wavevectors": 8, "frequency_cm-1": 15, "speed_km_per_s": 1.9, "lifetime_ps": 59, "percent_of_heat": 3.9}, {"branch": 1, "at": "q = (1/11, 1/11, 0)", "equivalent_wavevectors": 4, "frequency_cm-1": 15, "speed_km_per_s": 1.9, "lifetime_ps": 100, "percent_of_heat": 3.5}, {"branch": 2, "at": "q = (1/11, 1/11, 1/5)", "equivalent_wavevectors": 8, "frequency_cm-1": 21, "speed_km_per_s": 2.1, "lifetime_ps": 33, "percent_of_heat": 2.4}, {"branch": 2, "at": "q = (0, 0, 1/5)", "equivalent_wavevectors": 2, "frequency_cm-1": 15, "speed_km_per_s": 2.5, "lifetime_ps": 57, "percent_of_heat": 2.1}], "heat_capacity_weighted_anharmonic_linewidth_percent_of_frequency": 7.1, "cubic_forces_at_classical_thermal_displacements_percent_of_harmonic": 27, "four_phonon_percent_of_heat_carrying_phonons_scattering": 19, "tunnelling_percent_of_conductivity": 12}, "structure": {"cell": {"a": 5.515, "c": 10.827}, "sites": [["Cu", "2a", 0, 0, 0], ["Cu", "2c", 0, 0.5, 0.25], ["In", "2b", 0, 0, 0.5], ["B", "2d", 0, 0.5, 0.75], ["Se", "8g", 0.2059, 0.2615, 0.8579]], "relaxed_in": "r²SCAN", "starting_structure": "a calculated one from the Open Quantum Materials Database"}, "ground_state": {"method": "r²SCAN", "program": "dft", "energy_above_hull_meV_per_atom": 51, "magnetic_order": "none"}, "notes_on_the_results": {"notes": ["The conductivity would be 23% higher without four-phonon scattering, and unchanged in the relaxation-time approximation.", "Our own correction for the longest sound waves, which phono3py's mesh samples poorly, gives 15% of the conductivity.", "Tunnelling isn't calculated again for the mean values without four-phonon scattering, with one isotope of each element and in grains, but is held at 0.20 W/(m K).", "By the fitted force constants, the lowest optical mode at Γ is 60 cm⁻¹, moving the atoms mostly perpendicular to c, with 49% of its kinetic energy on Cu (34% on Cu2 and 15% on Cu1), 34% on Se and 16% on In; and the lowest mode of the waves that double the cell, at the zone-boundary point q = (0, 0, 1), is 52 cm⁻¹, moving the atoms mostly perpendicular to c, with 43% of its kinetic energy on Se, 31% on Cu (20% on Cu2 and 11% on Cu1) and 24% on In.", "At 600 K its phonons are strongly damped. Heat then also shifts their frequencies, which is left out, and can change the value by a third or more.", "A separate calculation of its harmonic spectrum, by frozen waves, found no imaginary mode at its own wavevectors."]}, "run_times": {"this_property": ["Drawing of randomly displaced supercells: 2 s on 4 vCPUs (Intel Xeon).", "r²SCAN single point, 76 runs: from 10 s (40 atoms, 9 k-points) to 35 s (40 atoms, 24 k-points) on 16 vCPUs (AMD EPYC), summing to 22 min.", "r²SCAN single point, 106 runs: from 19 s (24 atoms, 9 k-points) to 70 s (32 atoms, 12 k-points) on 4 vCPUs (AMD EPYC), summing to 67 min.", "r²SCAN DFPT permittivity and Born charges with their ground state (8 atoms, 128 k-points, 432-point k-mesh for the density and further k-points of its own for the field's response): 9.1 min on 4 vCPUs (Intel Xeon Platinum 8488C).", "phono3py and FourPhonon, phonon Boltzmann transport with three-phonon scattering and randomly sampled four-phonon processes, after a fit of force constants to given forces (8 atoms, 1,210 three-phonon q-points): 2.9 min on 16 vCPUs (AMD EPYC).", "Together these used 12 vCPU-hours."]}}